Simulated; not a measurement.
{"material": "amorphous SiO₂/largely crystalline HfO₂ with an oxide layer of 75% In and 25% La", "family": "dipole layers between amorphous silica and largely crystalline hafnia", "design": {"dopant": "La", "codopant": "In", "share": 75}, "added_cations_1e14_per_cm2": {"In": 5.44, "La": 1.81}, "method": "Learned potentials made this structure. NEP89 quenched the two films, and PET-MAD relaxed them, and then, with every mass set to 25 u, melted the middle of the stack at 5000 K, held it at 3200 K for 4.5 ps, cooled it to 1400 K in 9 ps and then to 100 K, and relaxed it. r²SCAN at 500 eV (PAW, Γ point, dipole correction) then relaxed it for up to 12 steps, towards 0.12 eV/Å. Atoms tagged 0 stayed where the potentials put them, and those tagged 2 moved as one body. The undoped stacks' and crystalline oxides' values were calculated beforehand in the DFT code, with the same PAW files. A threshold shift is the vacuum step of a blank, which is the same stack with a layer of HfO₂, less this stack's.", "check_against_measurements": "This method missed its check: for six elements, differences between mean shifts were 0.32 V off, where 0.25 was allowed and predicting no change gives 0.44. That supports a large change's direction, and not its size. The other quantities are unchecked. No measured shift was compared for In.", "limits": "There is no silicon channel, gate metal or fixed charge, and the layer was put at the interface by hand. The potentials have no explicit long-range electrostatics. PET-MAD's energies favour large dipoles more than r²SCAN's do, so it probably exaggerates differences between layers. The slab's free faces can set its gap. The melt's height is fixed by an assumed volume for each oxide, which the added thickness mostly repeats.", "note": "This is one small glass. Its step scatters from glass to glass by 0.6 to 1.2 V, depending on the layer, so only the mean of many is a prediction. A state's shares are as the DFT code divides it among the atoms, and another division would give other shares.", "zero_of_the_shifts": "The blank only adds HfO₂ to HfO₂, which should shift nothing, yet its vacuum step lies 0.26 ± 0.05 V from that of the stack with no layer, for an unknown cause. So the zero of these shifts is unsure by about that much, and those from the blank were mostly more negative than the measured ones. This layer's mean shift is negative from the blank and positive from the stack with no layer, so the calculation doesn't show which way it moves a threshold.", "threshold_shift_of_all_cells_V": {"mean": -0.252, "standard_error": 0.069, "cells": 127, "mean_from_the_stack_with_no_layer": 0.016}, "r2SCAN": {"vacuum_step_hafnia_less_silica_eV": -1.861, "slab_gap_eV": 2.936, "highest_filled_state_shares": {"O": 0.95, "Si": 0.01, "Hf": 0.0, "La": 0.02, "In": 0.02}, "lowest_empty_state_shares": {"O": 0.53, "Si": 0.04, "Hf": 0.03, "La": 0.01, "In": 0.39}, "threshold_shift_V": 0.244, "largest_force_left_eV_per_angstrom": 0.105, "dopants": {"In": {"effective_coordination_number": 4.19, "oxygen_bond_angstrom": 2.1, "share_of_its_oxygens_on_Si": 0.48, "share_of_its_oxygens_on_Hf": 0.52}, "La": {"effective_coordination_number": 4.79, "oxygen_bond_angstrom": 2.37, "share_of_its_oxygens_on_Si": 0.82, "share_of_its_oxygens_on_Hf": 0.09}}, "Si_O_Si_bridges": 39, "oxygens_on_one_Si": 18, "O_O_bonds": 0}, "structure_from_the_learned_potentials": {"cell_angstrom": [10.5, 10.5, 29.0], "elements": "O O O O Si O Si O O O O O Si O O Si Si Si O Si Si O O O Si O Si O O Si O O O Si O O O O O Si Si O O Si O O O O O Si Si O O O O O O Si Si O Si O O O Si Si O O Si O O Si O O Hf Hf O O O O O O O O O Hf Hf O Hf O Hf Hf Hf Hf O O Hf O Hf O O O O O O O O Hf Hf O Hf Hf Hf O O O Hf O O O O O O Hf O Hf O O O O O O Hf Hf O O O Hf O O O O Hf Hf La In O In O O O In O O O In O In La O O O In O", "tags": "10110000110111101011100100001110110111110001000101110100000011100101001011211212112221121211122221221211121222221122222121121111121221211112221211111111111111111111", "positions_angstrom": [[2.95, 8.236, 9.994], [8.443, 6.073, 7.754], [5.091, 5.085, 13.185], [8.188, 0.192, 13.506], [9.724, 2.888, 8.235], [2.887, 0.908, 7.94], [4.263, 3.494, 6.908], [10.034, 6.24, 5.744], [0.618, 9.386, 10.062], [4.432, 5.23, 15.83], [4.219, 4.968, 6.241], [9.589, 6.444, 10.303], [3.428, 1.826, 9.216], [4.121, 6.125, 10.895], [0.322, 5.047, 12.224], [7.697, 0.242, 5.765], [6.575, 10.414, 13.584], [8.454, 5.959, 6.121], [6.702, 2.096, 10.427], [0.843, 2.821, 15.153], [5.583, 5.048, 14.75], [3.634, 6.554, 8.103], [2.22, 6.694, 5.938], [6.488, 8.858, 13.965], [1.938, 1.7, 6.853], [7.77, 4.581, 5.531], [6.352, 8.117, 6.025], [4.83, 7.526, 5.88], [6.32, 7.059, 11.893], [6.012, 0.663, 10.542], [2.313, 10.016, 11.895], [3.028, 2.708, 6.152], [8.892, 8.784, 8.951], [8.879, 5.431, 9.194], [8.655, 2.882, 7.048], [9.092, 2.169, 9.561], [7.692, 4.506, 9.821], [1.756, 1.828, 14.086], [2.37, 2.264, 10.364], [8.031, 3.029, 10.552], [7.491, 9.409, 8.408], [9.236, 10.458, 5.322], [0.541, 7.594, 7.839], [3.255, 8.035, 14.699], [6.641, 9.567, 5.293], [3.904, 3.24, 8.5], [10.012, 4.357, 8.87], [6.774, 9.935, 9.763], [6.643, 8.289, 7.608], [3.156, 6.64, 9.687], [4.889, 6.461, 12.315], [3.984, 7.396, 13.375], [7.672, 0.173, 7.399], [1.072, 7.573, 11.77], [0.144, 10.117, 7.606], [0.609, 8.67, 5.438], [5.844, 3.1, 6.737], [0.024, 8.908, 8.687], [0.727, 7.261, 6.239], [7.322, 1.73, 5.213], [0.598, 6.121, 11.11], [5.988, 0.105, 12.063], [1.728, 5.878, 9.934], [1.306, 0.767, 5.681], [0.179, 10.134, 5.976], [1.822, 8.812, 11.011], [0.671, 2.4, 7.654], [6.777, 6.122, 14.971], [3.73, 6.478, 6.505], [7.495, 7.1, 5.479], [4.544, 0.88, 9.918], [7.357, 3.101, 6.119], [5.51, 5.358, 20.02], [8.202, 6.798, 18.895], [7.49, 7.106, 23.359], [1.137, 3.487, 19.601], [9.908, 0.123, 18.274], [8.638, 1.857, 23.787], [2.668, 3.774, 18.295], [8.964, 3.608, 21.974], [3.777, 1.657, 16.243], [10.331, 8.817, 20.136], [3.388, 5.353, 23.784], [0.99, 3.604, 21.781], [0.951, 8.856, 23.74], [1.058, 0.022, 19.564], [9.026, 8.722, 18.311], [8.639, 8.855, 23.787], [6.275, 3.51, 19.592], [6.239, 3.609, 21.774], [2.147, 0.326, 15.741], [3.657, 1.877, 18.258], [1.194, 7.243, 19.581], [7.49, 3.607, 23.36], [3.394, 8.86, 23.783], [6.198, 8.858, 23.728], [4.83, 8.859, 22.254], [9.804, 2.709, 14.647], [10.082, 8.857, 22.265], [3.393, 1.857, 23.783], [2.234, 1.668, 19.705], [3.709, 3.607, 21.966], [5.378, 2.966, 17.872], [2.743, 6.856, 18.266], [4.227, 8.313, 16.029], [3.714, 7.107, 21.974], [2.367, 8.925, 19.742], [4.829, 1.859, 22.253], [7.493, 0.105, 23.36], [0.949, 1.858, 23.742], [10.081, 1.858, 22.266], [2.243, 3.605, 23.364], [6.166, 0.103, 19.71], [0.844, 1.767, 16.405], [8.962, 7.11, 21.969], [6.193, 5.358, 23.731], [2.243, 7.107, 23.364], [6.24, 7.105, 21.772], [0.992, 7.11, 21.78], [9.596, 5.812, 15.896], [3.713, 0.109, 21.967], [5.617, 7.626, 17.914], [2.395, 10.336, 17.715], [2.248, 0.106, 23.365], [7.862, 1.529, 16.666], [6.417, 7.191, 19.644], [0.34, 5.384, 19.993], [10.262, 1.904, 20.108], [4.936, 1.886, 20.127], [0.945, 5.361, 23.732], [7.914, 3.921, 18.575], [8.636, 5.359, 23.783], [4.827, 5.356, 22.256], [3.841, 8.677, 18.197], [6.197, 1.86, 23.727], [2.007, 7.136, 15.317], [7.47, 1.642, 19.591], [9.002, 2.048, 18.358], [4.987, 8.786, 20.11], [8.966, 0.107, 21.974], [0.992, 0.106, 21.784], [6.241, 0.106, 21.774], [5.912, 2.093, 16.06], [10.077, 5.36, 22.259], [8.977, 4.828, 13.69], [9.296, 5.391, 17.831], [5.763, 0.8, 14.621], [2.615, 5.387, 16.651], [8.216, 8.758, 16.52], [0.26, 9.791, 15.484], [7.504, 9.14, 19.568], [10.387, 7.676, 15.318], [2.752, 9.536, 14.402], [6.347, 3.602, 14.954], [4.959, 0.075, 18.13], [6.388, 7.934, 15.849], [8.454, 3.29, 12.043], [9.22, 0.664, 15.228], [8.118, 8.277, 12.046], [1.462, 4.246, 15.374], [10.357, 3.551, 18.076], [9.306, 7.328, 13.57], [2.067, 1.462, 12.135], [0.084, 7.45, 17.915]]}, "structure_after_r2SCAN": {"cell_angstrom": [10.5, 10.5, 29.0], "elements": "O O O O Si O Si O O O O O Si O O Si Si Si O Si Si O O O Si O Si O O Si O O O Si O O O O O Si Si O O Si O O O O O Si Si O O O O O O Si Si O Si O O O Si Si O O Si O O Si O O Hf Hf O O O O O O O O O Hf Hf O Hf O Hf Hf Hf Hf O O Hf O Hf O O O O O O O O Hf Hf O Hf Hf Hf O O O Hf O O O O O O Hf O Hf O O O O O O Hf Hf O O O Hf O O O O Hf Hf La In O In O O O In O O O In O In La O O O In O", "tags": "10110000110111101011100100001110110111110001000101110100000011100101001011211212112221121211122221221211121222221122222121121111121221211112221211111111111111111111", "positions_angstrom": [[3.03, 8.163, 10.095], [8.443, 6.073, 7.754], [5.345, 4.828, 12.828], [8.406, -0.055, 13.165], [9.724, 2.888, 8.235], [2.887, 0.908, 7.94], [4.263, 3.494, 6.908], [10.034, 6.24, 5.744], [0.657, 9.298, 10.067], [4.761, 4.602, 15.484], [4.219, 4.968, 6.241], [9.622, 6.385, 10.28], [3.407, 1.837, 9.197], [4.258, 5.938, 10.687], [0.45, 4.85, 12.063], [7.697, 0.242, 5.765], [6.802, 10.168, 13.395], [8.454, 5.959, 6.121], [6.65, 2.063, 10.287], [1.132, 2.611, 14.985], [5.88, 4.697, 14.361], [3.634, 6.554, 8.103], [2.22, 6.694, 5.938], [6.728, 8.577, 13.606], [1.938, 1.7, 6.853], [7.77, 4.581, 5.531], [6.352, 8.117, 6.025], [4.83, 7.526, 5.88], [6.564, 6.83, 11.529], [5.969, 0.644, 10.526], [2.187, 9.925, 11.988], [3.028, 2.708, 6.152], [8.891, 8.798, 8.984], [8.856, 5.397, 9.176], [8.655, 2.882, 7.048], [9.089, 2.12, 9.514], [7.68, 4.448, 9.77], [2.178, 1.718, 13.977], [2.265, 2.269, 10.258], [7.996, 2.953, 10.467], [7.491, 9.409, 8.408], [9.236, 10.458, 5.322], [0.541, 7.594, 7.839], [3.653, 7.789, 14.447], [6.641, 9.567, 5.293], [3.904, 3.24, 8.5], [10.012, 4.357, 8.87], [6.712, 9.912, 9.738], [6.643, 8.289, 7.608], [3.204, 6.587, 9.661], [5.159, 6.241, 12.015], [4.292, 7.163, 13.093], [7.672, 0.173, 7.399], [1.102, 7.449, 11.753], [0.144, 10.117, 7.606], [0.609, 8.67, 5.438], [5.844, 3.1, 6.737], [0.024, 8.908, 8.687], [0.727, 7.261, 6.239], [7.322, 1.73, 5.213], [0.651, 6.012, 11.034], [5.98, 0.159, 12.069], [1.768, 5.843, 9.858], [1.306, 0.767, 5.681], [0.179, 10.134, 5.976], [1.84, 8.716, 11.041], [0.671, 2.4, 7.654], [7.02, 5.808, 14.642], [3.73, 6.478, 6.505], [7.495, 7.1, 5.479], [4.45, 0.88, 10.01], [7.357, 3.101, 6.119], [6.077, 5.072, 19.684], [8.743, 6.532, 18.601], [8.082, 6.821, 23.009], [1.669, 3.208, 19.288], [10.402, -0.19, 17.952], [9.23, 1.572, 23.436], [3.198, 3.52, 18.031], [9.556, 3.323, 21.624], [4.172, 1.455, 15.983], [10.877, 8.528, 19.788], [3.98, 5.068, 23.434], [1.582, 3.319, 21.431], [1.543, 8.571, 23.389], [1.587, -0.268, 19.201], [9.543, 8.438, 17.951], [9.231, 8.57, 23.437], [6.861, 3.228, 19.248], [6.831, 3.324, 21.424], [2.509, 0.137, 15.452], [4.178, 1.64, 17.973], [1.73, 6.964, 19.248], [8.082, 3.322, 23.01], [3.986, 8.575, 23.433], [6.79, 8.573, 23.378], [5.422, 8.574, 21.903], [10.171, 2.454, 14.298], [10.674, 8.572, 21.914], [3.985, 1.572, 23.433], [2.764, 1.374, 19.388], [4.301, 3.322, 21.616], [5.891, 2.726, 17.568], [3.276, 6.561, 17.961], [4.664, 7.881, 15.753], [4.306, 6.822, 21.624], [2.912, 8.644, 19.407], [5.421, 1.574, 21.903], [8.085, -0.18, 23.01], [1.541, 1.573, 23.391], [10.673, 1.573, 21.916], [2.835, 3.32, 23.014], [6.71, -0.167, 19.351], [1.053, 1.492, 16.196], [9.554, 6.825, 21.618], [6.785, 5.072, 23.381], [2.835, 6.822, 23.014], [6.832, 6.82, 21.422], [1.584, 6.824, 21.43], [9.861, 5.667, 15.606], [4.305, -0.176, 21.617], [6.16, 7.369, 17.562], [2.819, 10.036, 17.372], [2.84, -0.179, 23.015], [8.323, 1.358, 16.317], [6.948, 6.913, 19.291], [0.866, 5.112, 19.697], [10.81, 1.614, 19.744], [5.506, 1.608, 19.798], [1.538, 5.076, 23.382], [8.451, 3.652, 18.2], [9.228, 5.074, 23.433], [5.419, 5.071, 21.905], [4.357, 8.417, 17.859], [6.789, 1.574, 23.377], [2.371, 6.913, 15.008], [8.027, 1.351, 19.181], [9.581, 1.769, 17.945], [5.539, 8.502, 19.767], [9.558, -0.178, 21.624], [1.584, -0.179, 21.434], [6.833, -0.179, 21.424], [6.339, 1.925, 15.751], [10.669, 5.075, 21.909], [9.137, 4.611, 13.545], [9.841, 5.139, 17.532], [6.211, 0.317, 14.711], [3.043, 5.157, 16.354], [8.696, 8.527, 16.157], [0.657, 9.582, 15.027], [8.035, 8.868, 19.195], [10.747, 7.454, 14.921], [3.298, 9.344, 14.249], [6.748, 3.287, 14.448], [5.432, -0.201, 17.816], [6.863, 7.663, 15.494], [8.43, 3.131, 11.957], [9.546, 0.391, 14.844], [8.357, 8.116, 11.78], [1.684, 4.049, 15.294], [10.887, 3.335, 17.786], [9.439, 7.121, 13.35], [2.156, 1.403, 12.0], [0.612, 7.152, 17.582]]}, "run_times": ["melt and quench of 2 cells with the learned potential PET-MAD, 64 runs (164 atoms): 2,007 to 5,425 s each on 4 vCPUs (AMD EPYC, Intel Xeon).", "r²SCAN relaxation, 127 runs (164 atoms): 134 to 1,088 s each on 16 vCPUs (AMD EPYC, Intel Xeon).", "HSE06 single point, 4 runs (164 atoms): 428 to 749 s each on 16 vCPUs (AMD EPYC)."]}